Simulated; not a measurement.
{"formula": "SrTeSe2", "space_group": "Cmc2_1", "property": "refractive index and optical absorption", "method": {"name": "r²SCAN+rVV10 by independent particles, moved to HSE06's gap, without excitons, local fields, phonons or spin–orbit coupling", "program": "dft", "known_error": "In our tests on 54 crystals with direct gaps over 1.2 eV, it missed the refractive index measured below the gap by 3% on average, while Abbe numbers were about a quarter too high, and absorption near the edge was often only half the measured."}, "notes": ["Local fields, which are strong in a molecule or a molecular ion, would lower the index most along its bonds, and can halve the birefringence. If p, d or f levels of Te form a band edge, spin–orbit coupling mixes them, which can brighten a weak or forbidden transition, though not one that parity forbids.", "Coordinates of k are in the reciprocal axes of the conventional cell.", "The remaining notes are on the crystal's structure and ground state.", "Without spin–orbit coupling, a narrow gap in r²SCAN+rVV10 of a compound of Sb, Te, Hg or Tl can be too wide as well as too narrow."], "caution": "Some of these results are doubtful; see the notes after them.", "structure": {"cell": {"a": 8.001, "b": 8.857, "c": 7.06}, "sites": [["Sr", "4a", 0, 0.152, 0], ["Te", "4a", 0, 0.246, 0.48], ["Se", "8b", 0.2403, 0.1056, 0.6514]], "relaxed_in": "r²SCAN+rVV10", "starting_structure": "a calculated one from the Alexandria database"}, "values": {"refractive_index_at_long_wavelengths": 2.94, "electronic_permittivity": 8.64, "refractive_index_at_589_nm": 3.27, "refractive_index_at_589_nm_by_polarisation": {"along a": 3.79, "along b": 2.87, "along c": 3.09}, "birefringence_at_long_wavelengths": 0.726, "birefringence_at_589_nm": 0.922, "abbe_number": null, "onset_of_direct_absorption_at_1_per_μm_eV": 0.98, "onset_above_band_gap_eV": 0.07, "onset_of_direct_absorption_at_10_per_μm_eV": 2.09, "direct_absorption_at_589_nm_per_μm": 10, "efficiency_of_an_ideal_solar_cell_0.5_μm_thick_by_direct_absorption_percent": 28.1}, "ground_state": {"method": "r²SCAN+rVV10", "program": "dft", "energy_above_hull_meV_per_atom": 63, "magnetic_order": "none"}, "notes_on_the_results": {"notes": ["Every transition is moved up by 0.32 eV, which makes the least direct gap 0.98 eV, as in HSE06. The band gap in HSE06 is 0.91 eV, and without phonons nothing is absorbed between the two.", "The transition across r²SCAN+rVV10's least direct gap, at a point near k = (0, 0.87, 0), is weak: its Kane energy 2|p|²/m is 0.58 eV, as a mean over polarisations (0.00 along a, 0.18 along b and 1.6 along c). The first transition at that point whose mean Kane energy is 1 eV or more lies 1.63 eV higher.", "The polarisations' onsets lie close together: their spread, from where one reaches 1 per μm to where all do, is 0.03 eV.", "Up to 8 eV, the mean ε₂, smoothed by 0.1 eV, has peaks of 7.2 at 2.6 eV, 11 at 3.5 eV, 6.2 at 5.1 eV and 7.8 at 6.7 eV.", "Light of 589 nm lies above the direct gap, so the index there is the real part of a complex one, which we haven't tested and which can change fast with the wavelength. The mean index rises by 0.1442 from 656 to 486 nm, for an Abbe number of 15.8, which doesn't count, since the crystal absorbs at or near those wavelengths.", "Sunlight (AM1.5G) offers 52.1 mA/cm² above the band gap of 0.91 eV, of which a film 500 nm thick on a mirror, with no reflection at its front, absorbs 48.9 by direct transitions. With only the radiative loss of a perfect absorber with that gap, a film's efficiency would be 28.1%.", "Spin–orbit coupling, which is left out, narrows the band gap by 0.05 eV, but hardly changes the least direct one.", "The onsets share the error of HSE06's gap. In our tests on 27 semiconductors to which it gave under 1 eV, HSE06 missed the measured gap by 0.2 eV on average."]}, "run_times": {"this_property": ["HSE06 single point with band energies (8 atoms, 64 k-points, bands at 3 k-points): 23 s on 16 vCPUs (AMD EPYC).", "r²SCAN+rVV10 single point with independent-particle optics (8 atoms, 144 k-points, 36-point k-mesh for the optics, 112 bands, k·p interpolation between the k-points): 64 s on 4 vCPUs (AMD EPYC).", "r²SCAN+rVV10 single point with independent-particle optics (8 atoms, 144 k-points, 1 k-point for the optics, 24 empty bands): 43 s on 4 vCPUs (AMD EPYC).", "Together these used 13 vCPU-minutes."]}}